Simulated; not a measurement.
{"formula": "FeGeOTe", "space_group": "P2_12_12_1", "property": "refractive index and optical absorption", "method": {"name": "r²SCAN by independent particles, moved to HSE06's gap, without excitons, local fields, phonons or spin–orbit coupling", "program": "dft", "known_error": "We have no test on magnets, and in our tests on 54 other crystals with direct gaps over 1.2 eV, it missed the refractive index measured below the gap by 3% on average."}, "notes": ["In a magnet one shift for all transitions is crude, and those within an ion's own shell, which colour many such crystals, are missing. If p, d or f levels of Te form a band edge, spin–orbit coupling mixes them, which can brighten a weak or forbidden transition, though not one that parity forbids.", "HSE06 can hold up moments and open a false gap in a compound that is really a metal, as many with one d electron or a mixed valence are.", "The onsets share the error of HSE06's gap. In our tests on 44 magnetic insulators of 3d metals, HSE06 missed the measured gap, mostly an edge of absorption, by 0.7 eV on average, and was usually too wide.", "Coordinates of k are in the reciprocal axes of the conventional cell.", "The remaining notes are on the crystal's structure and ground state.", "r²SCAN can choose the wrong magnetic order, or give one to a crystal that really has none."], "caution": "The crystal's structure or ground state is in some doubt; see the notes after the results.", "structure": {"cell": {"a": 5.89, "b": 6.709, "c": 8.374}, "sites": [["Fe", "4a", 0.0305, 0.1964, 0.0041], ["Ge", "4a", 0.0632, 0.6468, 1.026], ["O", "4a", 0.2375, 0.4178, 1.0142], ["Te", "4a", 0.255, 0.0178, 0.749]], "relaxed_in": "r²SCAN", "starting_structure": "a calculated one from the Open Quantum Materials Database"}, "values": {"refractive_index_at_long_wavelengths": 5.21, "electronic_permittivity": 27.2, "refractive_index_at_589_nm": 3.08, "refractive_index_at_589_nm_by_polarisation": {"along a": 2.99, "along b": 3.28, "along c": 3.18}, "birefringence_at_long_wavelengths": 1.548, "birefringence_at_589_nm": 0.287, "abbe_number": null, "onset_of_direct_absorption_at_1_per_μm_eV": 0.23, "onset_above_band_gap_eV": 0.05, "onset_of_direct_absorption_at_10_per_μm_eV": 0.9, "direct_absorption_at_589_nm_per_μm": 51, "efficiency_of_an_ideal_solar_cell_0.5_μm_thick_by_direct_absorption_percent": 1.1}, "ground_state": {"method": "r²SCAN", "program": "dft", "energy_above_hull_meV_per_atom": 229, "magnetic_order": "antiferromagnetic"}, "notes_on_the_results": {"notes": ["Every transition is moved up by 0.02 eV, which makes the least direct gap 0.20 eV, as in HSE06. That is also its band gap, to within 0.02 eV.", "The transition across r²SCAN's least direct gap, at a point near k = (0.11, 0, 0.11), is weak: its Kane energy 2|p|²/m is 0.62 eV, as a mean over polarisations (0.17 along a, 0.80 along b and 0.89 along c). The first transition at that point whose mean Kane energy is 1 eV or more lies 1.67 eV higher.", "The polarisations' onsets lie close together: their spread, from where one reaches 1 per μm to where all do, is 0.07 eV.", "Up to 7 eV, the mean ε₂, smoothed by 0.1 eV, has a peak of 22 at 1.8 eV.", "Light of 589 nm lies above the direct gap, so the index there is the real part of a complex one, which we haven't tested and which can change fast with the wavelength. The mean index doesn't rise from 656 nm to 486, where it is 3.73 and 3.08, so it has no Abbe number.", "Sunlight (AM1.5G) offers 69.0 mA/cm² above the band gap of 0.18 eV, of which a film 500 nm thick on a mirror, with no reflection at its front, absorbs 68.8. With only the radiative loss of a perfect absorber with that gap, a film's efficiency would be 1.1%.", "The remaining notes are on the crystal's structure and ground state.", "Without a U, the gap in r²SCAN of a compound with moments on an open d shell can be several times too narrow."]}, "run_times": {"this_property": ["HSE06 single point with band energies, 6 runs (16 atoms, 24 k-points, spin-polarised): from 92 s (bands at 13 k-points) to 2.2 min (bands at 14 k-points) on 16 vCPUs (AMD EPYC), summing to 12 min.", "PBEsol+U single point, 2 runs (16 atoms, 8 k-points, spin-polarised): 11 s each on 4 vCPUs (AMD EPYC).", "PBEsol+U search for the lowest filling of the orbitals (16 atoms, 8 k-points, spin-polarised, light settings): 46 s on 4 vCPUs (AMD EPYC).", "r²SCAN single point with independent-particle optics (16 atoms, 120 k-points, 60-point k-mesh for the optics, 188 bands, k·p interpolation between the k-points, spin-polarised): 94 s on 16 vCPUs (AMD EPYC).", "r²SCAN single point with independent-particle optics (16 atoms, 120 k-points, 1 k-point for the optics, 40 empty bands, spin-polarised): 2.0 min on 16 vCPUs (AMD EPYC).", "Together these used 4.1 vCPU-hours."]}}